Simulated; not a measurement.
{"formula": "SnTeSe4", "space_group": "P2/m", "property": "electronic permittivity and Born charges", "method": {"name": "HSE06 perturbation theory, with the ions held, on the structure from r²SCAN+rVV10", "program": "dft", "known_error": "In our tests of HSE06 on 19 crystals without moments, the electronic permittivity was typically 2% from the measured one, and at worst 35% too low."}, "notes": ["HSE06, or a U, can also open a gap in a crystal that is really a metal, and an insulator's response then doesn't apply to it.", "The structure's stability wasn't tested in HSE06.", "The remaining notes are on the crystal's structure and ground state.", "The ground state's two gaps alone don't show whether spin–orbit coupling has inverted the bands."], "caution": "Some of these results are doubtful; see the notes after them.", "values": {"electronic_permittivity": null, "refractive_index": null, "principal_refractive_indices": null, "birefringence": null, "reflectance_below_the_gap": null, "electronic_polarisability_Å3_per_formula_unit": null, "electronic_permittivity_tensor": null, "born_charges_e": null}, "structure": {"cell": {"a": 6.713, "b": 3.881, "c": 6.655, "beta": 109.32}, "sites": [["Sn", "1a", 0, 0, 0], ["Te", "1e", 0.5, 0.5, 0], ["Se", "2m", 0.2383, 0, 0.7379], ["Se", "2n", 0.2399, 0.5, 0.2545]], "relaxed_in": "r²SCAN+rVV10", "starting_structure": "a calculated one from the Alexandria database"}, "ground_state": {"method": "r²SCAN+rVV10", "program": "dft", "energy_above_hull_meV_per_atom": 19, "magnetic_order": "none"}, "notes_on_the_results": {"notes": ["The numbers that follow are only as calculated, and are too unsure to count as results. The response to a field didn't converge with the k-points of our usual mesh, and no finer one was run.", "Electronic permittivity ε∞, with the ions held: 15.06 along b, and from 7.32 to 13.99 in the plane of a and c, with a mean of 12.12. Well below the gap and above the vibrations, the mean gives a refractive index of 3.482, and the birefringence is 1.176. Light that passes straight through the layers has indices of 3.740 and 3.881, which differ by 0.141.", "Born charges in e, as means over directions: Sn +4.48 (principal values +0.96, +5.16 and +7.33), Te +5.96 (principal values +1.86, +6.31 and +9.73), Se1 −2.85 (principal values −5.40, −2.61 and −0.55), Se2 −2.37 (principal values −4.50, −2.04 and −0.57).", "The crystal has no gap in r²SCAN+rVV10, and a separate run found one of 0.22 eV in HSE06. Band gap in HSE06, with spin–orbit coupling: 0.22 eV, against 0.22 eV without it. With it the least direct gap is 0.97 eV.", "Where the gap without exact exchange is narrow or closed, as it is here, HSE06's electronic permittivity can be far off.", "The remaining notes are on the crystal's structure and ground state.", "The ground state's bands, in r²SCAN+rVV10, touch or overlap only slightly, and that functional can close a real gap."]}, "run_times": {"this_property": ["HSE06 single point (6 atoms, 54 k-points): 9 s on 16 vCPUs (AMD EPYC).", "HSE06 DFPT permittivity and Born charges with their ground state (6 atoms, 54 k-points): 8.3 min on 16 vCPUs (AMD EPYC).", "r²SCAN DFPT permittivity and Born charges with their ground state (6 atoms, 54 k-points): 5.2 min on 4 vCPUs (Intel Xeon).", "Together these used 2.6 vCPU-hours."]}}